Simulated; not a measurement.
{"formula": "La2CuPdO6", "space_group": "P2_1/c", "property": "dielectric response", "method": {"name": "PBEsol+U (U = 7 eV on Cu) perturbation theory, at 0 K, in its magnetic order", "program": "dft", "known_error": "In our tests of PBEsol on magnetic insulators, nearly all with a U, the electronic permittivity was typically 17% above the measured one (17 crystals, whose mean errors ran from 5 to 40%), and the static one typically 15% off, mostly too high, and at worst by about 43% (19, many measured at room temperature)."}, "notes": ["HSE06, or a U, can also open a gap in a crystal that is really a metal, and an insulator's response then doesn't apply to it.", "The indices and the reflectance, at normal incidence, hold well below the gap and above the vibrations, and the polarisability is by Clausius and Mossotti's relation. A single permittivity is a mean over directions, and the single index and the reflectance follow from the mean electronic permittivity. The principal indices are listed lowest first, and the birefringence is their spread.", "Tensors have x along a and y in the plane of a and b, and a Born tensor is that of the atom at its site's listed position, with a row for each direction of the field. An element's sites are numbered in the structure's order.", "The listed frequencies are harmonic, at Γ and transverse, with each degenerate set given once. Stability away from Γ wasn't calculated.", "The remaining notes are on the crystal's structure and ground state.", "Without a U, r²SCAN can turn an insulating oxide or halide with moments into a metal.", "r²SCAN can give a metal moments that are too large, or that the real one lacks, and can choose the wrong order."], "caution": "Some of these results are doubtful; see the notes after them.", "values": {"static_permittivity": 23.1, "electronic_permittivity": 9.39, "ionic_permittivity": 13.8, "refractive_index": 3.06, "principal_refractive_indices": [2.991, 3.094, 3.105], "birefringence": 0.114, "reflectance_below_the_gap": 0.258, "electronic_polarisability_Å3_per_formula_unit": 21.7, "static_permittivity_tensor": [[23.4, 0, 0.3], [0, 23.9, 0], [0.3, 0, 22.1]], "electronic_permittivity_tensor": [[8.95, 0, 0.03], [0, 9.57, 0], [0.03, 0, 9.64]], "born_charges_e": [{"site": "La", "mean": 4.32, "tensor": [[4.42, -0.47, -0.34], [-0.38, 4.36, 0.04], [0.04, 0.34, 4.19]]}, {"site": "Cu", "mean": 2.75, "tensor": [[2.35, -0.03, 0.22], [0.2, 2.79, 0.12], [-0.64, 0.21, 3.11]]}, {"site": "Pd", "mean": 2.28, "tensor": [[2.06, -0.57, -0.9], [0.73, 2.38, 0.12], [1.14, -0.54, 2.38]]}, {"site": "O1", "mean": -2.23, "tensor": [[-1.88, -0.38, -0.17], [-0.44, -1.66, 0.15], [-0.51, 0.17, -3.14]]}, {"site": "O2", "mean": -2.3, "tensor": [[-2.79, 0.2, 0.29], [0.71, -2.13, -0.3], [-0.07, 0.21, -1.97]]}, {"site": "O3", "mean": -2.31, "tensor": [[-1.95, -0.73, 0.55], [-0.18, -3.15, 0.66], [0.29, 0.15, -1.83]]}], "infrared_active_frequencies_cm-1": [83, 102, 109, 140, 147, 151, 154, 157, 168, 186, 191, 203, 208, 240, 255, 272, 288, 297, 305, 328, 344, 353, 380, 397, 424, 436, 456, 511, 518, 528, 535, 571, 574], "permittivity_that_each_adds": [0.06, 0.31, 0.12, 1.79, 0.01, 1.14, 0.15, 0.58, 0.56, 1.97, 1.48, 0.1, 0.77, 0.01, 0.95, 0.0, 0.14, 0.01, 0.15, 0.23, 0.78, 0.04, 0.36, 0.0, 0.37, 0.17, 0.03, 0.03, 0.56, 0.36, 0.0, 0.5, 0.0], "other_optical_frequencies_cm-1": [92, 95, 136, 149, 152, 172, 198, 216, 233, 247, 280, 302, 307, 346, 350, 371, 388, 431, 478, 487, 527, 546, 590, 593], "highest_polar_longitudinal_frequency_cm-1": 624}, "structure": {"cell": {"a": 5.588, "b": 5.64, "c": 9.597, "beta": 125.53}, "sites": [["La", "4e", 0.2585, 0.0439, 0.7497], ["Cu", "2a", 0, 0, 0], ["Pd", "2d", 0.5, 0, 0.5], ["O", "4e", 0.1659, 0.0172, 0.2475], ["O", "4e", 0.2549, 0.7118, 0.0431], ["O", "4e", 0.3316, 0.212, 0.0429]], "relaxed_in": "r²SCAN", "starting_structure": "a calculated one from the Alexandria database"}, "ground_state": {"method": "r²SCAN", "program": "dft", "energy_above_hull_meV_per_atom": 0, "magnetic_order": "ferromagnetic"}, "notes_on_the_results": {"notes": ["In r²SCAN the gap is under 0.3 eV, so the crystal was relaxed again in PBEsol+U, with a U of 7 eV on Cu. These results are for that crystal, and the structure that is given is the one from which it began. The new cell is 0.1% larger, and its gap on the k-mesh is 0.48 eV.", "The k-mesh may be coarse for the vibrations. It wasn't refined further, since a small error in their forces would change the static permittivity by under 4%.", "The least direct gap is only 0.48 eV in PBEsol+U, whose gaps are usually too narrow, so the electronic permittivity and the figures that grow with it may be too large. In our tests r²SCAN's ε∞ was 7% above measurement in GaAs, but 29% in Cu₂O, whose band edge has d states.", "Of the 13.8 that the ions add to the mean permittivity, 1.97 comes from the vibration at 186 cm⁻¹ (kinetic energy 57% Cu, 22% Pd and 14% O), 1.79 from that at 140 cm⁻¹ (40% La, 27% Pd, 22% Cu and 11% O) and 1.48 from that at 191 cm⁻¹ (44% Cu, 35% Pd and 18% O). The lowest vibration that adds 0.1 or more is at 102 cm⁻¹ (67% La and 21% Cu), and adds 0.31. The polar vibrations' mean frequency, weighted by what each adds and taken over inverse squares, is 188 cm⁻¹.", "The lowest optical vibration's kinetic energy is 83% La, and the highest one's 100% O.", "The crystal has no gap in r²SCAN, and a separate run found one of 1.01 eV in HSE06.", "With so narrow a gap the electronic permittivity can be far off.", "The structure's symmetry forbids piezoelectricity."]}, "run_times": {"this_property": ["PBEsol+U single point, 4 runs (20 atoms, spin-polarised): from 6 s (24 k-points, light settings) to 10 s (36 k-points) on 4 vCPUs (AMD EPYC), summing to 31 s.", "PBEsol+U single point, 2 runs (20 atoms, spin-polarised): 15 s (192 k-points) and 25 s (160 k-points) on 16 vCPUs.", "PBEsol+U search for the lowest filling of the orbitals, 2 runs (20 atoms, 12 k-points, spin-polarised, light settings): 6 to 66 s each on 4 vCPUs (AMD EPYC).", "PBEsol+U relaxation (20 atoms, 72 k-points, spin-polarised, 7 steps): 30 s on 16 vCPUs (Intel Xeon).", "PBEsol+U single point with band energies, 3 runs (20 atoms, 160 k-points, spin-polarised): from 13 s (bands at 17 k-points) to 39 s (bands at 28 k-points) on 16 vCPUs, summing to 76 s.", "PBEsol+U DFPT Γ-point phonons, permittivity and Born charges with their ground state (20 atoms, 160 k-points, further k-points of its own for the field's response, spin-polarised): 4.2 min on 16 vCPUs (AMD EPYC).", "Together these used 1.9 vCPU-hours."]}}